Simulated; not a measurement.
{"fragment": "Cl", "formula": "Cl", "covered_by": "Si*, 16 in the cell, or 15.7 a nm²", "face": "Ru(0001)", "about": "Part of a network of reactions for the thermal atomic layer deposition of Ru on itself. The slab was cut from the crystal at rev-vdW-DF2's lattice (a = 2.711, c = 4.276 Å), and is 6.4 Å thick, with its lowest 50% of atoms held. In rev-vdW-DF2's tests of this slab with Cl, CO and an adatom, a finer k-mesh than the energies' moved an energy of adsorption by up to 0.01 eV (0.5%), a wider cell (where the site was the same) by 0.01 eV (0.6%), and more held layers by 0.07 eV (3.3%), where the percentages are of those energies' mean size.", "method": "Plane-wave PAW DFT in our DFT code. rev-vdW-DF2 made the structures and vibrations, from starts that learned potentials proposed, and r²SCAN+rVV10, optB88-vdW and RPBE are single points on those structures. optB88-vdW is close kin to rev-vdW-DF2, so their agreement shows little. RPBE has no dispersion, so it binds large fragments too weakly, to the slab and to each other. A star marks what is adsorbed. Energies are electronic, with no zero-point energy unless they say so. PET-MAD ran with D3 dispersion. The slab is Ru64, with its lowest 32 atoms held, in a cell of 1.02 nm² by 22.5 Å, with a dipole correction. Its k-mesh is 2×2 shifted for structures and 3×3 shifted for energies, which are extrapolated from a Gaussian smearing of 0.2 eV. Each energy had a search for lower electronic states. rev-vdW-DF2's also tested for a magnet, and the other methods have spin only where it found one. In a bond or a structure the slab's atoms are marked (s) and the layer's (l), and z is from the slab's highest atom under the layer alone. Atoms count as bonded within 1.22 times the sum of their covalent radii plus 0.1 Å, and hollows of different stacking aren't told apart. Wavenumbers are with the slab held still, so by the reduced mass the stretch of a bond to one of its atoms is too low, by up to about half where that atom is much the lighter. The layer is held still too, so the stretch of a heavy atom's bond to one of its light atoms can be several times too low. The layer serves as the surface. Its atoms stay near their places in the lowest arrangement found in which all touch the slab, and none of the slab's moves by over about 1.8 Å. Each energy is taken against that layer alone. Whatever the equation names is added to the whole layer. Whether such a layer would form, or last at a process's temperature, isn't tested here.", "the_layer_alone_in_rev-vdW-DF2": {"copies_by_their_bonds": {"Si to 3 Ru": 16}, "contacts_of_bonding_length_between_copies": {"Si–Si": 48}}, "known_errors": ["Against 9 binding energies of H, O and small molecules on Ru, Rh and Ir, derived from measurements, the mean absolute error was 0.33 eV (29% of the mean size) in rev-vdW-DF2, 0.49 (43%) in r²SCAN+rVV10, 0.33 (29%) in optB88-vdW and 0.29 (25%) in RPBE. In rev-vdW-DF2, all of them were too strong. RPBE's error is mostly that of NH₃ and two alkanes, which it binds too weakly or not at all. In rev-vdW-DF2, 7 differences between them of over 0.2 eV (0.61 on average) were 25% off, and 100% had the right sign. So rev-vdW-DF2 missed our pass mark (0.2 eV and 25%, with differences under 50% off and 85% right in sign). Trends between faces are barely tested. No measured case had a halogen, a precursor or a large ligand, or was on Mo or a compound.", "That check is of clean faces. Among spectators only two values were checked, water's binding among O on Ru and CO's barrier to burning among O on Rh (with 0.44 of a layer, against the measured 0.5), and the mean absolute error was 0.18 eV (20% of the mean size) in rev-vdW-DF2, 0.33 (37%) in r²SCAN+rVV10, 0.18 (21%) in optB88-vdW and 0.27 (30%) in RPBE. These are too few for a pass.", "A lower arrangement may exist. A fragment that is no step's reactant has seldom had such a start.", "Of 161 random states and tops on covered faces, a search twice as long from another seed found one lower by over 0.1 eV for 29 (18%), by 1.12 eV at most, and only a higher one for 25. It found one for 1 of the 2 that had none.", "In 14 random cases with no spin in the narrower cells, VASP's r²SCAN+rVV10 gave the saddles' heights over their two ends within 0.008 eV of this program's on average (1.0% of their mean size), and 0.04 eV at worst."], "search": "The learned potential PET-MAD relaxed 32 starts. Another learned potential relaxed the lowest again, with more starts. DFT relaxed 1 of the proposed structures.", "reaction": "Cl(g) → Cl*", "its_energy_eV": {"covered": {"rev-vdW-DF2": -3.08, "r²SCAN+rVV10": -3.25, "optB88-vdW": -3.04, "RPBE": -2.56, "range": "0.69 eV, 23% of their mean size (0.21 eV without RPBE)", "signs": "agree"}, "clean": {"rev-vdW-DF2": -4.03, "r²SCAN+rVV10": -4.2, "optB88-vdW": -3.94, "RPBE": -3.39}}, "rise_from_the_clean_face_eV": {"rev-vdW-DF2": 0.95, "r²SCAN+rVV10": 0.95, "optB88-vdW": 0.9, "RPBE": 0.84, "range": "0.11 eV, 12% of their mean size (0.05 eV without RPBE)", "signs": "agree"}, "in_rev-vdW-DF2": {"bonded": "Cl to 1 Si", "bonded_on_the_clean_face": "Cl to 3 Ru", "bonds_to_the_slab_Å": {"Cl1–Si(l)": [2.1]}, "bader_charge_e": -0.72, "work_function_eV": {"the_layer_alone": 5.33, "with_it": 5.3}, "structure_Å": "Cl1 0.00 0.00 3.99; Si(l) -0.03 0.02 1.89"}, "doubts": ["Some of these results are doubtful; see the notes after them."], "notes_on_the_results": {"doubts": ["The layer itself may not last. In rev-vdW-DF2 a structure of it in which a copy rose out of contact with the slab lay 0.62 eV lower, and was set aside."]}, "run_times": ["a search for a fragment's layers with the learned potential PET-MAD (86 atoms): 1,168 s on 16 vCPUs (AMD EPYC).", "anneals by molecular dynamics, and relaxations with a learned potential, and not DFT (80 atoms): 99 s on one shared H100.", "relaxations with a learned potential, and not DFT, 2 runs (80 to 81 atoms): 1 to 6 s each on one shared H100.", "rev-vdW-DF2 relaxation of a slab in our DFT code, 5 runs (80 to 81 atoms): 40 to 70 s each on 16 vCPUs (AMD EPYC, Intel Xeon).", "rev-vdW-DF2 single point on a slab in our DFT code, with a search for lower electronic states, 3 runs (80 to 81 atoms): 19 to 283 s each on 16 vCPUs (AMD EPYC).", "a search for a fragment's poses with the learned potential PET-MAD (81 atoms): 59 s on 16 vCPUs (AMD EPYC).", "r²SCAN+rVV10 single point on a slab in our DFT code, with a search for lower electronic states, 2 runs (80 to 81 atoms): 103 to 168 s each on 16 vCPUs (AMD EPYC).", "optB88-vdW single point on a slab in our DFT code, with a search for lower electronic states, 2 runs (80 to 81 atoms): 30 to 45 s each on 16 vCPUs (AMD EPYC).", "RPBE single point on a slab in our DFT code, with a search for lower electronic states, 2 runs (80 to 81 atoms): 25 to 38 s each on 16 vCPUs (AMD EPYC).", "rev-vdW-DF2 force constants of an adsorbate by finite differences in our DFT code (81 atoms): 101 s on 16 vCPUs (AMD EPYC)."]}